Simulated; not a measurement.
{"subject": "A step of wet etching: the Sn–N bond of Sn(OH)₃–NHSn(OH)₃, attacked in water by H₂O₂, keeping its O–O bond, with 3 further water molecules", "context": "The cluster is a free molecule that stands for one site of the oxidised surface of a nitride of Sn, with no lattice to hold it. A metal starts with at most four neighbours here, fewer than it has in many solids, and so may react far more easily than its film. Its levels include its uptake of water, which is taken to be fast, so they aren't like for like with a nonmetal's. It can take up only the case's own few waters, which it shares with any second metal, so it may still have too few. The etchant is met in peroxide baths. Clusters and etchants are crossed systematically, so this needn't be a workable etch, and one step's rate isn't a film's etch rate.", "cluster_smiles": "[OH][Sn]([OH])([OH])[NH:2][Sn:1]([OH])([OH])[OH]", "etchant_smiles": "[OH:3]O", "numbered_atoms": "1 is the centre, 2 leaves it, and 3 or an atom like it attacks. Protons on N, O, S and halogens are free to move, so the names are of the starting forms.", "total_charge": 0, "method": {"search": "A learned potential (OrbMol-v2), with a correction for the solvent that we fitted to DFT, searched at random for the complexes, intermediates and saddles, with protons passing directly or by way of the other molecules. It kept only paths on which the named etchant breaks the named bond, though a water may bind the centre too, and which leave the cluster's other bonds whole. So an attack by another of the molecules, on another bond or on a capping group may be faster. It also left out structures with a further bridge to a metal, which can be much lower. Most of that search ran on a quicker network that we taught to copy the potential, which then refined the lowest. A second search tried more of the waters on each metal, and other ways of sharing them and their protons, at the minima and saddles of the likelier paths, and a third did so again at those that then seemed to decide the barrier. DFT converged those that seemed clearly lower, and ωB97M-V chose among them. B3LYP-D4 binds each of a metal's ligands about 10 kJ/mol more weakly than ωB97M-V. That, and its liking for H₃O⁺, were then allowed for in choosing those forms, the paths and the side wells. All structures are closed shells, so no path by way of radicals, or of the solid's own electrons and holes, was searched.", "structures_and_vibrations": "B3LYP-D4 in PySCF, in a C-PCM continuum of water with SMD's radii (but at least 2 Å for metals), then converged the lowest candidates, followed each saddle downhill to both its ends by relaxations in short steps, and gave the vibrations, by differences of its forces. Its basis is def2-SVP on H to F, and def2-TZVP on heavier atoms without the main groups' f functions, with diffuse functions on N, chalcogens and halogens. Every structure, vibration and energy here is from DFT or beyond. ", "energies": "Final energies are single points by PySCF, in the def2-TZVPD basis with density fitting, in SMD's continuum of water at 25 °C, with SMD18's radii for Br and I and at least 2 Å for each metal. Elements past Kr have def2's scalar-relativistic core potentials, and there is no other relativity, no spin–orbit coupling and no counterpoise correction. The second continuum is C-PCM, with 1.2 times the van der Waals radii (1.32 Å for H, and at least 2.4 Å for metals) and no surface tensions. The values in a vacuum are on the same structures. There most ions with two or more negative charges don't bind their last electrons, which only the basis holds in. CCSD(T) is a composite estimate of its basis limit in a vacuum, with ωB97M-V's solvation energy added: Hartree–Fock in quadruple zeta, MP2's correlation extrapolated from triple and quadruple zeta (both by PySCF), and Psi4's DLPNO-CCSD(T) less its local MP2 in triple zeta, with its normal cut-offs, but for a tight one on pairs and looser ones on triples. The bases are jun-cc-pV(n+d)Z for H, B to F and Al to Cl, cc-pwCVnZ for the d block, and aug-cc-pwCVnZ less its highest diffuse shell for the heavier p block, with core potentials from Cu on. The d block's outer cores and the heavier p block's d shells are correlated, and other cores are frozen. On 14 small reactions of ours, the local approximation was 0.014 eV (0.6% of their mean size) from canonical CCSD(T) on average, and at most 0.04 eV (3%), and bound every complex a little too weakly.", "charges_and_bond_orders": "Charges, Wiberg's bond orders (both in intrinsic atomic orbitals) and frontier levels are ωB97M-V's in SMD. Atoms are numbered by their lines in that point's own structure, and angles are in degrees.", "free_energies": "A free energy adds to each method's energy the zero-point and thermal terms of a rigid rotor and harmonic oscillator, with Grimme's free-rotor entropy for soft modes, at 1 mol/L. Each state is the lowest arrangement that was found for it, with no symmetry number or entropy of conformers, so values are for one bond. Changes of conformer and of hydrogen bonds, the moves of protons away from an intermediate's centre or within the reactants' and products' complexes, and a metal's uptake of water are all taken to be fast.", "barriers_and_rates": "The barrier is the largest rise in free energy along the path, from the separate reactants, their complex, or any intermediate that is reached before that rise's top. B3LYP-D4, with estimated thermal terms, judges which minima off the path are so reached. But where such a minimum seemed deep enough to raise the barrier, and its way in lay within about 30 kJ/mol of that top, ωB97M-V at 25 °C settles it for all methods. Every method's barrier is along the path that is lowest by ωB97M-V, which needn't be its own lowest. Rates are Eyring's, with no tunnelling or recrossing. The continuum is that of pure water at 25 °C at every temperature, which is a rough stand-in for a hot or concentrated bath, and its own entropy is counted in the energy. Bringing molecules together costs a gas's entropy here, so a barrier from the separate reactants probably grows too fast with temperature, by roughly 15 kJ/mol in 100 K, and these rates give no reliable activation energy."}, "known_errors": "These calculations missed their check against measurements, in every method. On 31 measured rates of molecules in water, ωB97M-V's barriers are 13 kJ/mol (17%) off on average, which is over a hundredfold in rate. It orders 49 of 53 clearly different pairs of molecules' rates rightly, but its differences are about as far off as the measured ones are large. Against 19 etch rates of Si, Ge and their compounds, each taken as one site's barrier, it's 27 kJ/mol (30%) off, and orders only 16 of 21 clear pairs rightly, so it doesn't predict selectivities. Its 22 activation energies are 30 kJ/mol (51%) too low on average. No molecule tested an oxidation, fluoride's attack on Si, or any bond of Si or Ge but Si–O, and nothing tested HfO₂, ZrO₂, a low-k film or any III–V compound but AlN. For metals, ωB97M-V's barriers are 15 kJ/mol (29%) too low on average for eight exchanges on dissolved Al and Ga. Against nine etch rates of metals' oxides they are 44 (54%) too low, and order only 8 of 14 clear pairs rightly. In our own tests, three new searches in place of the one, with an earlier and less thorough way of following them up, moved 102 barriers by 4 kJ/mol (6%) on average, 13 of them by over 10, and by at most 26. Converging and vibrating the structures again in a triple-zeta basis on every atom moved 21 smaller cases' barriers by 1.2 kJ/mol (1.4%) on average, and by at most 4. The forces leave out the grid's response. Adding it, on a finer grid, moved 34 structures' free energies by 0.3 kJ/mol on average (0.4% of a typical barrier), and by at most 3.", "separate_reactants": {"about": "The zero of every level is the cluster alone at 1 mol/L, and the etchant together with its waters at 1 mol/L, each in the continuum. Its metal has taken up no more water there, so the other levels include any that it then binds.", "cluster": {"centre": "Sn6", "centre's_charge": 1.98, "centre's_neighbours": [{"atoms": "Sn6–N5", "group": "NH(Sn), which leaves", "length_ang": 2.005, "bond_order": 0.8, "charge": -1.17, "hydrogen_bonds_accepted": 0}, {"atoms": "Sn6–O7", "group": "OH", "length_ang": 1.989, "bond_order": 0.69, "charge": -0.92, "hydrogen_bonds_accepted": 0, "angle_from_the_leaving_atom": 116}, {"atoms": "Sn6–O8", "group": "OH", "length_ang": 2.0, "bond_order": 0.65, "charge": -0.9, "hydrogen_bonds_accepted": 1, "angle_from_the_leaving_atom": 101}, {"atoms": "Sn6–O9", "group": "OH", "length_ang": 1.986, "bond_order": 0.69, "charge": -0.93, "hydrogen_bonds_accepted": 0, "angle_from_the_leaving_atom": 115}], "highest_filled_eV": -10.188, "lowest_empty_eV": -0.367, "imaginary_modes_counted_as_real_per_cm": ["10i"]}, "etchant_with_its_waters": {"molecules": "H₂O₂ + 3 H₂O", "highest_filled_eV": -10.452}}, "mechanism": "binding first: the metal takes a new group, beside its waters or in place of one, and the bond breaks afterwards", "lowest_path_found": [{"point": "the reactants' complex", "molecules": "Sn₂H₁₃NO₉ + H₂O₂", "free_energy_at_25_C_kJ_per_mol": {"ωB97M-V": -92.4, "PBE0-D3(BJ)": -86.7, "r²SCAN-D4": -116.5, "LC-ωPBE-D3(BJ)": -90.8, "ωB97M-V in C-PCM": -95.2}, "energy_without_thermal_terms_by_ωB97M-V_kJ_per_mol": -185.3, "centre": "Sn6", "centre's_charge": 1.94, "centre's_neighbours": [{"atoms": "Sn6–N5", "group": "NH₂(Sn), which leaves", "length_ang": 2.206, "bond_order": 0.46, "charge": -0.95, "hydrogen_bonds_accepted": 0}, {"atoms": "Sn6–O7", "group": "OH₂", "length_ang": 2.207, "bond_order": 0.34, "charge": -0.73, "hydrogen_bonds_accepted": 0, "angle_from_the_leaving_atom": 85}, {"atoms": "Sn6–O8", "group": "OH", "length_ang": 2.026, "bond_order": 0.6, "charge": -0.96, "hydrogen_bonds_accepted": 0, "angle_from_the_leaving_atom": 92}, {"atoms": "Sn6–O9", "group": "OH", "length_ang": 2.049, "bond_order": 0.55, "charge": -0.9, "hydrogen_bonds_accepted": 1, "angle_from_the_leaving_atom": 88}, {"atoms": "Sn6–O12", "group": "OH₂", "length_ang": 2.234, "bond_order": 0.33, "charge": -0.73, "hydrogen_bonds_accepted": 0, "angle_from_the_leaving_atom": 86}, {"atoms": "Sn6–O14", "group": "OH", "length_ang": 2.02, "bond_order": 0.62, "charge": -0.95, "hydrogen_bonds_accepted": 0, "angle_from_the_leaving_atom": 170}]}, {"point": "saddle 1", "what": "Between the two ends of its descents, Sn6–O11 forms and H29 moves from O11 to O13.", "unstable_mode_per_cm": "113i", "that_mode_mostly_changes": ["Sn6–O11"], "free_energy_at_25_C_kJ_per_mol": {"ωB97M-V": -74.1, "PBE0-D3(BJ)": -61.7, "r²SCAN-D4": -96.0, "LC-ωPBE-D3(BJ)": -68.6, "ωB97M-V in C-PCM": -81.1}, "energy_without_thermal_terms_by_ωB97M-V_kJ_per_mol": -165.8, "centre": "Sn6", "centre's_charge": 1.94, "centre's_neighbours": [{"atoms": "Sn6–N5", "group": "NH₂(Sn), which leaves", "length_ang": 2.124, "bond_order": 0.57, "charge": -0.94, "hydrogen_bonds_accepted": 0}, {"atoms": "Sn6–O4", "group": "OH₂", "length_ang": 2.241, "bond_order": 0.32, "charge": -0.74, "hydrogen_bonds_accepted": 0, "angle_from_the_leaving_atom": 82}, {"atoms": "Sn6–O7", "group": "OH", "length_ang": 1.999, "bond_order": 0.66, "charge": -0.94, "hydrogen_bonds_accepted": 0, "angle_from_the_leaving_atom": 107}, {"atoms": "Sn6–O8", "group": "OH", "length_ang": 1.993, "bond_order": 0.68, "charge": -0.92, "hydrogen_bonds_accepted": 0, "angle_from_the_leaving_atom": 142}, {"atoms": "Sn6–O11", "group": "OH(O)", "length_ang": 2.887, "bond_order": 0.08, "charge": -0.44, "hydrogen_bonds_accepted": 0, "angle_from_the_leaving_atom": 82}, {"atoms": "Sn6–O14", "group": "OH", "length_ang": 2.051, "bond_order": 0.56, "charge": -0.91, "hydrogen_bonds_accepted": 1, "angle_from_the_leaving_atom": 93}], "other_changing_bonds": [{"atoms": "O11–H29", "length_ang": 1.026, "bond_order": 0.66}, {"atoms": "O13–H29", "length_ang": 1.527, "bond_order": 0.19}]}, {"point": "intermediate 1", "what": "an intermediate with the bond whole, and a new group other than water on the metal", "molecules": "Sn₂H₁₅NO₁₁", "free_energy_at_25_C_kJ_per_mol": {"ωB97M-V": -93.8, "PBE0-D3(BJ)": -78.1, "r²SCAN-D4": -118.8, "LC-ωPBE-D3(BJ)": -86.2, "ωB97M-V in C-PCM": -100.9}, "energy_without_thermal_terms_by_ωB97M-V_kJ_per_mol": -188.4, "centre": "Sn6", "centre's_charge": 1.91, "centre's_neighbours": [{"atoms": "Sn6–N5", "group": "NH₂(Sn), which leaves", "length_ang": 2.185, "bond_order": 0.48, "charge": -0.94, "hydrogen_bonds_accepted": 0}, {"atoms": "Sn6–O7", "group": "OH", "length_ang": 2.03, "bond_order": 0.6, "charge": -0.97, "hydrogen_bonds_accepted": 0, "angle_from_the_leaving_atom": 88}, {"atoms": "Sn6–O8", "group": "OH₂", "length_ang": 2.291, "bond_order": 0.28, "charge": -0.72, "hydrogen_bonds_accepted": 0, "angle_from_the_leaving_atom": 87}, {"atoms": "Sn6–O9", "group": "OH", "length_ang": 2.031, "bond_order": 0.61, "charge": -0.96, "hydrogen_bonds_accepted": 0, "angle_from_the_leaving_atom": 176}, {"atoms": "Sn6–O11", "group": "O(O)", "length_ang": 2.154, "bond_order": 0.43, "charge": -0.54, "hydrogen_bonds_accepted": 1, "angle_from_the_leaving_atom": 88}, {"atoms": "Sn6–O14", "group": "OH", "length_ang": 2.066, "bond_order": 0.52, "charge": -0.9, "hydrogen_bonds_accepted": 1, "angle_from_the_leaving_atom": 87}]}, {"point": "saddle 2", "what": "Between the two ends of its descents, Sn6–N5 breaks and H28 moves from O14 to O3.", "unstable_mode_per_cm": "71i", "that_mode_mostly_changes": ["N5–Sn6"], "free_energy_at_25_C_kJ_per_mol": {"ωB97M-V": -34.8, "PBE0-D3(BJ)": -22.6, "r²SCAN-D4": -60.2, "LC-ωPBE-D3(BJ)": -27.2, "ωB97M-V in C-PCM": -39.3}, "energy_without_thermal_terms_by_ωB97M-V_kJ_per_mol": -114.9, "centre": "Sn6", "centre's_charge": 1.93, "centre's_neighbours": [{"atoms": "Sn6–N5", "group": "NH₂(Sn), which leaves", "length_ang": 3.083, "bond_order": 0.08, "charge": -0.98, "hydrogen_bonds_accepted": 1}, {"atoms": "Sn6–O7", "group": "OH", "length_ang": 2.061, "bond_order": 0.52, "charge": -0.88, "hydrogen_bonds_accepted": 1, "angle_from_the_leaving_atom": 86}, {"atoms": "Sn6–O8", "group": "OH", "length_ang": 2.011, "bond_order": 0.64, "charge": -0.95, "hydrogen_bonds_accepted": 0, "angle_from_the_leaving_atom": 172}, {"atoms": "Sn6–O9", "group": "OH", "length_ang": 2.024, "bond_order": 0.61, "charge": -0.95, "hydrogen_bonds_accepted": 0, "angle_from_the_leaving_atom": 76}, {"atoms": "Sn6–O10", "group": "O(O)", "length_ang": 2.093, "bond_order": 0.52, "charge": -0.59, "hydrogen_bonds_accepted": 0, "angle_from_the_leaving_atom": 72}, {"atoms": "Sn6–O14", "group": "OH", "length_ang": 2.069, "bond_order": 0.52, "charge": -0.87, "hydrogen_bonds_accepted": 1, "angle_from_the_leaving_atom": 81}], "other_changing_bonds": [{"atoms": "O3–H28", "length_ang": 1.046, "bond_order": 0.61}, {"atoms": "O14–H28", "length_ang": 1.47, "bond_order": 0.22}]}, {"point": "the products' complex", "molecules": "SnH₁₀NO₅⁺ + SnH₅O₆⁻", "free_energy_at_25_C_kJ_per_mol": {"ωB97M-V": -105.6, "PBE0-D3(BJ)": -94.0, "r²SCAN-D4": -135.2, "LC-ωPBE-D3(BJ)": -100.8, "ωB97M-V in C-PCM": -115.4}, "energy_without_thermal_terms_by_ωB97M-V_kJ_per_mol": -193.7, "centre": "Sn6", "centre's_charge": 1.96, "centre's_neighbours": [{"atoms": "Sn6–N5", "group": "NH₃(Sn), which leaves", "length_ang": 6.246, "bond_order": 0, "charge": -0.78, "hydrogen_bonds_accepted": 0}, {"atoms": "Sn6–O7", "group": "OH", "length_ang": 2.013, "bond_order": 0.65, "charge": -0.94, "hydrogen_bonds_accepted": 0}, {"atoms": "Sn6–O8", "group": "OH", "length_ang": 2.023, "bond_order": 0.59, "charge": -0.92, "hydrogen_bonds_accepted": 1}, {"atoms": "Sn6–O9", "group": "OH", "length_ang": 2.035, "bond_order": 0.61, "charge": -0.96, "hydrogen_bonds_accepted": 0}, {"atoms": "Sn6–O11", "group": "O(O)", "length_ang": 2.1, "bond_order": 0.48, "charge": -0.53, "hydrogen_bonds_accepted": 1}, {"atoms": "Sn6–O14", "group": "OH", "length_ang": 2.064, "bond_order": 0.52, "charge": -0.88, "hydrogen_bonds_accepted": 1}], "imaginary_modes_counted_as_real_per_cm": ["13i"]}], "barrier": {"at_25_C_kJ_per_mol": {"ωB97M-V": 58.9, "PBE0-D3(BJ)": 64.2, "r²SCAN-D4": 58.6, "LC-ωPBE-D3(BJ)": 63.6, "ωB97M-V in C-PCM": 61.6}, "range_over_the_methods_kJ_per_mol": 5.6, "that_range_as_percent_of_ωB97M-V's_barrier": 10, "by_ωB97M-V_it_runs": "from intermediate 1 to saddle 2", "its_parts_by_ωB97M-V_kJ_per_mol": {"energy_in_a_vacuum": 136.1, "the_continuum": -62.5, "zero_point_energy": -9.9, "thermal_enthalpy": 2.3, "minus_T_times_entropy": -6.9}, "the_same_rise_by_the_structures'_B3LYP-D4_kJ_per_mol": 62.7}, "rates": [{"celsius": 25, "barrier_by_ωB97M-V_kJ_per_mol": 58.9, "log10_of_the_rate_per_second_with_1_mol_per_L_of_etchant": {"ωB97M-V": 2.5, "PBE0-D3(BJ)": 1.5, "r²SCAN-D4": 2.5, "LC-ωPBE-D3(BJ)": 1.7, "ωB97M-V in C-PCM": 2.0}}, {"celsius": 80, "barrier_by_ωB97M-V_kJ_per_mol": 59.2, "log10_of_the_rate_per_second_with_1_mol_per_L_of_etchant": {"ωB97M-V": 4.1, "PBE0-D3(BJ)": 3.5, "r²SCAN-D4": 4.3, "LC-ωPBE-D3(BJ)": 3.6, "ωB97M-V in C-PCM": 3.8}}], "another_path": {"mechanism": "binding first: the metal takes a new group, beside its waters or in place of one, and the bond breaks afterwards", "points": ["the reactants' complex", {"point": "held point 1", "what": "No lower saddle was found for this part, in which Sn6–O11 forms. In its place this is the structure relaxed with Sn6–O11 held apart, from which DFT falls to the bonded side when it's let go.", "force_left_on_that_bond_eV_per_ang": 0.04, "free_energy_at_25_C_kJ_per_mol": {"ωB97M-V": -64.5, "PBE0-D3(BJ)": -60.2, "r²SCAN-D4": -83.7, "LC-ωPBE-D3(BJ)": -63.2, "ωB97M-V in C-PCM": -67.4}, "energy_without_thermal_terms_by_ωB97M-V_kJ_per_mol": -151.3, "centre": "Sn6", "centre's_charge": 1.94, "centre's_neighbours": [{"atoms": "Sn6–N5", "group": "NH₂(Sn), which leaves", "length_ang": 2.246, "bond_order": 0.42, "charge": -0.95, "hydrogen_bonds_accepted": 0}, {"atoms": "Sn6–O7", "group": "OH", "length_ang": 2.01, "bond_order": 0.64, "charge": -0.95, "hydrogen_bonds_accepted": 0, "angle_from_the_leaving_atom": 86}, {"atoms": "Sn6–O8", "group": "OH", "length_ang": 2.04, "bond_order": 0.56, "charge": -0.87, "hydrogen_bonds_accepted": 1, "angle_from_the_leaving_atom": 83}, {"atoms": "Sn6–O9", "group": "OH", "length_ang": 2.031, "bond_order": 0.61, "charge": -0.96, "hydrogen_bonds_accepted": 0, "angle_from_the_leaving_atom": 171}, {"atoms": "Sn6–O11", "group": "OH(O)", "length_ang": 3.199, "bond_order": 0.05, "charge": -0.45, "hydrogen_bonds_accepted": 0, "angle_from_the_leaving_atom": 94}, {"atoms": "Sn6–O14", "group": "OH", "length_ang": 2.012, "bond_order": 0.62, "charge": -0.91, "hydrogen_bonds_accepted": 1, "angle_from_the_leaving_atom": 91}]}, {"point": "intermediate 2", "what": "an intermediate with the bond whole, and a new group other than water on the metal", "molecules": "Sn₂H₁₅NO₁₁", "free_energy_at_25_C_kJ_per_mol": {"ωB97M-V": -93.3, "PBE0-D3(BJ)": -76.9, "r²SCAN-D4": -116.2, "LC-ωPBE-D3(BJ)": -87.4, "ωB97M-V in C-PCM": -97.3}, "energy_without_thermal_terms_by_ωB97M-V_kJ_per_mol": -175.6, "centre": "Sn6", "centre's_charge": 1.92, "centre's_neighbours": [{"atoms": "Sn6–N5", "group": "NH₂(Sn), which leaves", "length_ang": 2.165, "bond_order": 0.51, "charge": -0.94, "hydrogen_bonds_accepted": 0}, {"atoms": "Sn6–O7", "group": "OH", "length_ang": 2.025, "bond_order": 0.6, "charge": -0.97, "hydrogen_bonds_accepted": 0, "angle_from_the_leaving_atom": 91}, {"atoms": "Sn6–O8", "group": "OH", "length_ang": 2.031, "bond_order": 0.59, "charge": -0.96, "hydrogen_bonds_accepted": 0, "angle_from_the_leaving_atom": 90}, {"atoms": "Sn6–O9", "group": "OH", "length_ang": 2.023, "bond_order": 0.62, "charge": -0.95, "hydrogen_bonds_accepted": 0, "angle_from_the_leaving_atom": 166}, {"atoms": "Sn6–O11", "group": "OH(O)", "length_ang": 2.323, "bond_order": 0.27, "charge": -0.41, "hydrogen_bonds_accepted": 0, "angle_from_the_leaving_atom": 88}, {"atoms": "Sn6–O14", "group": "OH₂", "length_ang": 2.24, "bond_order": 0.31, "charge": -0.73, "hydrogen_bonds_accepted": 0, "angle_from_the_leaving_atom": 81}]}, {"point": "saddle 3", "what": "Between the two ends of its descents, Sn6–N5 breaks and H24 moves from O10 to O4.", "unstable_mode_per_cm": "101i", "that_mode_mostly_changes": ["N5–Sn6"], "free_energy_at_25_C_kJ_per_mol": {"ωB97M-V": -29.0, "PBE0-D3(BJ)": -15.1, "r²SCAN-D4": -50.9, "LC-ωPBE-D3(BJ)": -21.3, "ωB97M-V in C-PCM": -32.7}, "energy_without_thermal_terms_by_ωB97M-V_kJ_per_mol": -109.9, "centre": "Sn6", "centre's_charge": 1.94, "centre's_neighbours": [{"atoms": "Sn6–N5", "group": "NH₂(Sn), which leaves", "length_ang": 3.212, "bond_order": 0.05, "charge": -0.99, "hydrogen_bonds_accepted": 1}, {"atoms": "Sn6–O7", "group": "OH", "length_ang": 2.031, "bond_order": 0.6, "charge": -0.96, "hydrogen_bonds_accepted": 0, "angle_from_the_leaving_atom": 84}, {"atoms": "Sn6–O8", "group": "OH", "length_ang": 2.009, "bond_order": 0.64, "charge": -0.96, "hydrogen_bonds_accepted": 0, "angle_from_the_leaving_atom": 63}, {"atoms": "Sn6–O9", "group": "OH", "length_ang": 2.051, "bond_order": 0.53, "charge": -0.87, "hydrogen_bonds_accepted": 2, "angle_from_the_leaving_atom": 76}, {"atoms": "Sn6–O10", "group": "O(O)", "length_ang": 2.151, "bond_order": 0.41, "charge": -0.52, "hydrogen_bonds_accepted": 1, "angle_from_the_leaving_atom": 87}, {"atoms": "Sn6–O14", "group": "OH", "length_ang": 2.006, "bond_order": 0.65, "charge": -0.94, "hydrogen_bonds_accepted": 0, "angle_from_the_leaving_atom": 173}], "other_changing_bonds": [{"atoms": "O4–H24", "length_ang": 1.044, "bond_order": 0.62}, {"atoms": "O10–H24", "length_ang": 1.471, "bond_order": 0.21}]}, "the products' complex"], "barrier_at_25_C_kJ_per_mol": {"ωB97M-V": 64.8, "PBE0-D3(BJ)": 71.6, "r²SCAN-D4": 67.9, "LC-ωPBE-D3(BJ)": 69.5, "ωB97M-V in C-PCM": 68.2}}, "net_reaction": {"about": "That bond's reaction with the neutral reagent, between separate molecules in the continuum with no explicit water, each at 1 mol/L but for water, which is pure. Against eight measured equilibria, ωB97M-V's net reactions are 28 kJ/mol (109%) too favourable for the four in which HF replaces a borate's OH, and 6 (47%) off on average for the rest.", "smiles": "OO + [OH][Sn]([OH])([OH])[NH][Sn]([OH])([OH])[OH] >> O[O][Sn]([OH])([OH])[OH] + [NH2][Sn]([OH])([OH])[OH]", "free_energy_at_25_C_kJ_per_mol": {"ωB97M-V": 1.9, "PBE0-D3(BJ)": 2.9, "r²SCAN-D4": -7.1, "LC-ωPBE-D3(BJ)": 7.2, "CCSD(T)": 5.2, "ωB97M-V in C-PCM": 1.8}, "energy_without_thermal_terms_by_ωB97M-V_kJ_per_mol": 15.1}, "other_saddles_or_held_points": {"about": "These are the structures' own B3LYP-D4 energies, with no thermal terms, above the reactants' complex. None is on the paths above.", "list": [{"between": ["intermediate 2", "intermediate 1"], "is_a_saddle": true, "energy_kJ_per_mol": 24.9, "changing_bonds_ang": ["O–H 1.30", "O–H 1.14"]}, {"between": ["the reactants' complex", "a side reaction's product"], "is_a_saddle": true, "energy_kJ_per_mol": 94.5, "changing_bonds_ang": ["N–Sn 3.23"]}, {"between": ["the reactants' complex", "an intermediate with the bond whole, and a new group other than water on the metal"], "is_a_saddle": true, "energy_kJ_per_mol": 108.4, "changing_bonds_ang": ["Sn–O 3.26"]}, {"between": ["an intermediate with the bond whole, and a new group other than water on the metal", "an intermediate with the bond whole, and a new group other than water on the metal"], "is_a_saddle": true, "energy_kJ_per_mol": 110.6, "changing_bonds_ang": ["O–H 1.16", "O–H 1.26"]}, {"between": ["intermediate 1", "an intermediate with the bond whole, and a new group other than water on the metal"], "is_a_saddle": true, "energy_kJ_per_mol": 115.5, "changing_bonds_ang": ["N–H 1.49", "O–H 1.09", "O–H 1.09", "O–H 1.38"]}]}, "starts_in_the_search": 8599, "series": ["M(OH)₃–NHM(OH)₃, in which what changes is the element M", "Sn(OH)₃–NHSn(OH)₃ with each etchant"], "structures_ang": {"the separate cluster": ["O -0.736 1.825 3.026", "Sn -0.102 0.301 1.920", "O 1.157 -0.426 3.277", "O -1.590 -0.978 1.607", "N 0.667 0.799 0.124", "Sn 0.310 -0.106 -1.629", "O 0.042 1.099 -3.189", "O -1.360 -1.119 -1.200", "O 1.758 -1.321 -2.240", "H -1.366 2.384 2.542", "H 1.671 -1.172 2.925", "H -1.646 -1.169 0.642", "H 1.508 1.380 0.156", "H -0.626 1.781 -3.000", "H -1.480 -1.911 -1.749", "H 1.793 -1.369 -3.211"], "the reactants' complex": ["O 3.793 -0.694 -1.111", "Sn 2.054 -0.213 -0.249", "O 1.844 0.818 1.485", "O 1.946 -1.957 0.889", "N 0.108 -0.670 -1.016", "Sn -1.685 -0.620 0.268", "O -0.468 -1.779 1.699", "O -2.316 -2.424 -0.403", "O -2.541 0.614 -1.125", "O -1.063 2.616 -1.984", "O -0.234 2.890 -0.834", "O -0.764 1.195 1.188", "O 1.947 1.528 -1.330", "O -3.094 -0.495 1.711", "H 4.142 -1.521 -0.738", "H 2.068 0.265 2.252", "H 2.119 -2.760 0.370", "H -0.088 -0.045 -1.807", "H 0.519 -1.932 1.437", "H -2.766 -2.329 -1.257", "H -3.412 0.926 -0.832", "H 0.134 -1.619 -1.408", "H -0.477 -1.433 2.607", "H 0.187 1.070 1.487", "H -3.007 0.338 2.200", "H -0.692 1.908 0.491", "H 2.759 2.056 -1.272", "H -1.643 1.857 -1.663", "H 0.630 2.410 -1.055"], "saddle 1": ["O 0.078 2.354 -1.379", "Sn 1.449 0.558 -1.063", "O 2.320 -1.220 -0.455", "O 0.659 -2.225 1.198", "N -0.455 -0.581 -0.885", "Sn -1.351 -1.276 0.910", "O -2.131 -3.074 0.515", "O -1.289 -1.068 2.891", "O 3.118 1.655 -1.455", "O -1.841 2.125 0.552", "O -1.114 1.507 1.639", "O 1.232 0.163 -3.048", "O 1.301 1.315 0.856", "O -3.073 -0.212 0.580", "H -0.291 2.395 -2.277", "H 3.237 -1.108 -0.159", "H 1.408 -1.861 0.589", "H -1.180 -0.044 -1.372", "H -1.458 -3.772 0.571", "H -1.524 -0.151 3.112", "H -0.698 2.357 -0.755", "H -0.310 -1.420 -1.460", "H 0.974 -2.156 2.115", "H 3.417 2.103 -0.648", "H -3.547 -0.545 -0.199", "H 1.958 0.566 -3.549", "H 1.730 0.713 1.485", "H -2.484 1.381 0.358", "H -0.137 1.517 1.330"], "intermediate 1": ["O 3.685 -0.889 0.694", "Sn 1.972 -0.250 -0.169", "O 1.952 1.730 0.370", "O 1.081 -0.509 1.890", "N 0.085 0.214 -1.148", "Sn -1.876 0.007 -0.207", "O -2.646 -0.410 -2.039", "O -2.193 2.232 -0.655", "O -3.702 -0.034 0.680", "O -0.505 2.240 1.345", "O -1.032 0.905 1.559", "O 1.170 -2.336 -0.254", "O 2.816 -0.315 -2.009", "O -1.265 -1.878 0.380", "H 3.592 -0.932 1.659", "H 2.648 1.939 1.013", "H 0.210 0.013 1.926", "H 0.179 1.176 -1.490", "H -3.614 -0.469 -2.001", "H -1.555 2.652 -0.023", "H -3.632 0.215 1.615", "H 0.049 -0.368 -1.992", "H 0.871 -1.421 2.151", "H 0.164 -2.296 -0.038", "H 1.260 -2.755 -1.127", "H -1.935 2.518 -1.548", "H 3.759 -0.534 -1.947", "H -1.976 -2.535 0.340", "H 0.439 2.091 1.024"], "saddle 2": ["O -2.359 -2.421 0.976", "Sn -0.544 -1.577 0.732", "O -1.006 -1.213 -1.357", "O -1.673 0.255 1.270", "N 1.118 -0.358 0.697", "Sn 0.748 2.169 -1.030", "O -1.202 2.144 -0.362", "O 0.794 3.860 -2.117", "O 1.181 2.907 0.804", "O 2.720 1.502 -1.248", "O 2.777 0.085 -1.554", "O 0.521 -3.262 0.365", "O -0.316 -1.852 3.003", "O 0.148 0.755 -2.417", "H -2.312 -3.378 0.820", "H -1.955 -1.193 -1.566", "H -1.522 1.045 0.617", "H 1.010 0.407 1.369", "H -1.808 1.995 -1.106", "H 0.821 3.663 -3.067", "H 2.133 2.829 0.973", "H 1.911 -0.906 1.046", "H 2.237 -0.290 -0.812", "H -2.631 0.115 1.338", "H -1.136 -2.128 3.448", "H 0.005 -1.075 3.493", "H 0.942 0.349 -2.805", "H -0.558 -0.383 -1.809", "H -0.046 -4.046 0.296"], "the products' complex": ["O 0.033 -1.218 3.314", "Sn -0.897 -0.619 1.618", "O -1.773 0.560 -0.016", "O 0.305 -1.662 0.361", "N -2.068 0.746 2.904", "Sn 1.201 0.530 -2.413", "O 1.122 1.647 -4.085", "O -0.044 -1.063 -2.342", "O 2.889 -0.411 -3.051", "O 2.660 -0.518 -0.098", "O 2.028 0.725 -0.492", "O 0.473 1.124 1.502", "O -2.546 -1.795 1.569", "O -0.204 1.790 -1.579", "H 0.743 -1.849 3.115", "H -2.373 0.029 -0.566", "H 0.035 -1.551 -0.582", "H -2.525 0.229 3.663", "H 1.807 1.367 -4.713", "H 0.327 -1.807 -2.844", "H 3.286 -0.861 -2.286", "H -2.802 1.224 2.372", "H -0.686 2.290 -2.256", "H 1.043 1.188 2.288", "H -1.141 1.070 -0.665", "H 1.099 1.043 0.696", "H -2.368 -2.612 1.079", "H -1.481 1.467 3.334", "H 1.858 -1.061 0.174"], "held point 1": ["O 3.822 -0.780 -0.571", "Sn 1.976 -0.066 -0.394", "O 1.706 1.728 0.460", "O 1.993 -0.796 1.708", "N 0.295 -1.331 -0.555", "Sn -1.616 -0.958 0.566", "O -2.266 -2.688 -0.225", "O -0.436 -1.353 2.181", "O -3.148 -0.533 1.829", "O -1.372 2.684 0.890", "O -0.626 1.829 1.784", "O -0.787 0.750 -3.036", "O 1.803 0.494 -2.337", "O -2.038 0.625 -0.603", "H 4.136 -1.154 0.269", "H 1.661 2.428 -0.213", "H 2.397 -0.181 2.344", "H 0.048 -1.386 -1.550", "H -3.146 -2.908 0.121", "H -0.842 -1.048 3.009", "H -3.856 -0.064 1.360", "H 0.585 -2.280 -0.290", "H 1.037 -0.995 2.032", "H -0.956 1.611 -3.447", "H -1.561 0.645 -1.473", "H 0.188 0.737 -2.844", "H 2.438 1.182 -2.592", "H -1.707 2.006 0.229", "H 0.272 1.802 1.349"], "intermediate 2": ["O 2.728 -2.047 0.028", "Sn 1.851 -0.219 0.130", "O 3.624 0.681 0.546", "O 1.105 -0.304 2.067", "N -0.005 -1.210 -0.480", "Sn -2.025 -0.570 -0.036", "O -2.722 -1.555 -1.662", "O -2.150 -2.000 1.401", "O -3.735 0.462 0.285", "O -0.915 2.058 1.602", "O -1.171 0.650 1.747", "O 0.912 1.600 -0.291", "O 2.356 -0.085 -2.128", "O -1.377 1.136 -1.335", "H 3.672 -1.983 0.242", "H 1.703 0.392 -2.667", "H 1.667 0.170 2.700", "H 0.035 -1.315 -1.500", "H -3.683 -1.451 -1.745", "H -2.928 -1.855 1.962", "H -3.685 0.970 1.110", "H 0.069 -2.165 -0.114", "H -0.232 0.245 2.020", "H -1.969 1.904 -1.275", "H 3.505 1.632 0.692", "H 1.520 2.289 -0.600", "H 2.484 -0.947 -2.561", "H -0.451 1.449 -1.055", "H -0.184 2.068 0.918"], "saddle 3": ["O 1.045 -3.220 1.041", "Sn 0.947 -1.200 1.158", "O 2.822 -1.052 1.870", "O 1.680 -0.912 -0.866", "N -1.016 -1.082 0.576", "Sn -1.557 0.989 -1.820", "O -3.386 1.161 -0.956", "O -1.625 -0.970 -2.260", "O -0.780 2.145 -0.314", "O 0.537 0.824 -2.283", "O 1.271 2.061 -2.087", "O 0.812 1.032 1.369", "O 0.325 -1.185 3.376", "O -1.976 2.103 -3.434", "H 1.912 -3.553 1.320", "H 3.055 -0.160 2.171", "H 2.640 -0.775 -0.923", "H -1.510 -0.360 1.108", "H -4.020 0.561 -1.381", "H -1.414 -1.369 -1.389", "H 0.830 2.437 -1.293", "H -1.480 -1.967 0.800", "H -1.446 2.707 0.112", "H 1.219 -0.181 -1.452", "H 0.172 1.490 0.717", "H 0.993 -1.560 3.976", "H -0.505 -1.654 3.572", "H -1.201 2.177 -4.014", "H 1.655 1.511 1.307"]}, "run_times": ["search by a learned potential (OrbMol-v2) plus a model of solvation (29 atoms): 1,032 s on 32 vCPUs (AMD EPYC).", "convergence of saddles, with the descents to their ends, by B3LYP-D4 in C-PCM water, in PySCF, 16 runs (29 atoms): 504 to 1,451 s each on 16 vCPUs (AMD EPYC, Intel Xeon).", "relaxation of the lowest candidates by B3LYP-D4 in C-PCM water, in PySCF, 8 runs (29 atoms): 118 to 917 s each on 16 vCPUs (AMD EPYC, Intel Xeon).", "search by a learned potential (OrbMol-v2) plus a model of solvation, 5 runs (13 to 29 atoms): 121 to 1,780 s each on 16 vCPUs (AMD EPYC, Intel Xeon).", "vibrations by B3LYP-D4 in C-PCM water, in PySCF, 10 runs (29 atoms): 923 to 1,541 s each on 32 vCPUs (AMD EPYC, Intel Xeon).", "def2-TZVPD single points in PySCF, in four functionals in SMD water, and in ωB97M-V also in C-PCM and a vacuum, 15 runs (29 atoms): 677 to 1,464 s each on 8 vCPUs (AMD EPYC, Intel Xeon).", "relaxation of the lowest candidates by B3LYP-D4 in C-PCM water, in PySCF (16 atoms): 393 s on 8 vCPUs (AMD EPYC).", "vibrations by B3LYP-D4 in C-PCM water, in PySCF (16 atoms): 296 s on 16 vCPUs (AMD EPYC).", "relaxation of the lowest candidates by B3LYP-D4 in C-PCM water, in PySCF, 4 runs (4 to 13 atoms): 19 to 162 s each on 4 vCPUs (AMD EPYC).", "vibrations by B3LYP-D4 in C-PCM water, in PySCF, 4 runs (4 to 13 atoms): 13 to 184 s each on 4 vCPUs (AMD EPYC, Intel Xeon).", "search by a learned potential (OrbMol-v2) plus a model of solvation, 3 runs (4 to 10 atoms): 60 to 267 s each on 4 vCPUs (AMD EPYC).", "def2-TZVPD single points in PySCF, in four functionals in SMD water, and in ωB97M-V also in C-PCM and a vacuum, 5 runs (4 to 16 atoms): 22 to 459 s each on 4 vCPUs (AMD EPYC, Intel Xeon)."]}